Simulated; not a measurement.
{"formula": "Sr5(PO4)3F", "space_group": "P6_3/m", "property": "core-level binding energy in X-ray photoemission", "of": {"line": "P 2p3/2"}, "method": {"name": "HSE06 without the valence electrons' spin–orbit coupling, with a core electron taken out of one atom in a supercell of 84 atoms, and the valence electrons relaxed (ΔSCF)", "program": "dft", "known_error": "In our tests without moments, this calculation in HSE06 missed 25 measured lines of B to Ti by 0.45 eV on average, mostly on the low side."}, "notes": ["The hole leaves the supercell charged. The DFT code adds 0.66 eV for its periodic images, with the electrons' permittivity of 2.7 that it gives in r²SCAN.", "Counted from the valence band's top, an energy tells as much of that top as of the atom's charge, and a spectrum that is counted from the Fermi level would lie higher.", "The energies are the calculation's own, with no measured line to set their scale. In the supercell, the DFT code's search for a lower state of the electrons was off. Satellites, vibrations and surfaces are left out.", "The remaining notes are on the crystal's structure and ground state.", "The gap in r²SCAN is typically 20 to 30% too narrow, by our tests."], "structure": {"cell": {"a": 9.725, "c": 7.299}, "sites": [["Sr", "4f", "1/3", "2/3", -0.0003], ["Sr", "6h", 0.0143, 0.2545, 0.25], ["P", "6h", 0.4001, 0.3679, 0.25], ["O", "6h", 0.1494, 0.6688, 0.25], ["O", "6h", 0.5362, 0.1197, 0.25], ["O", "12i", 0.0845, 0.3448, 0.5789], ["F", "2a", 0, 0, 0.25]], "relaxed_in": "r²SCAN", "starting_structure": "a measured one from the Crystallography Open Database"}, "values": {"binding_energy_from_the_valence_band_top_eV": 129.67, "counted_from": "the valence band's top"}, "ground_state": {"method": "r²SCAN", "program": "dft", "energy_above_hull_meV_per_atom": 0, "magnetic_order": "none"}, "notes_on_the_results": {"notes": ["The same calculation in plain r²SCAN gives 132.37 eV. Part of that difference is the core's own, and alike in all of the element's crystals."]}, "run_times": {"this_property": ["HSE06 single point (42 atoms, 16 k-points): 46 s on 16 vCPUs (AMD EPYC).", "r²SCAN DFPT permittivity and Born charges with their ground state (42 atoms, 36 k-points, further k-points of its own for the field's response): 39 s on 16 vCPUs (AMD EPYC).", "pydefect, image-charge correction: 2 s on 4 vCPUs (AMD EPYC).", "HSE06 ΔSCF core-level binding energy from a ground state and a spin-polarised core-hole run (84 atoms, 2×2×2 k-mesh): 32 min on 32 vCPUs (Intel Xeon).", "r²SCAN single point (42 atoms, 16 k-points): 18 s on 4 vCPUs (AMD EPYC).", "r²SCAN ΔSCF core-level binding energy from a ground state and a spin-polarised core-hole run (84 atoms, 2×2×2 k-mesh): 3.0 min on 16 vCPUs (AMD EPYC).", "Together these used 18 vCPU-hours."]}}